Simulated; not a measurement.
{"formula": "Nb6VPt", "space_group": "Pm-3", "property": "relaxed structure and formation energy", "method": {"name": "r²SCAN", "program": "dft", "known_error": "On magnetic metals in our tests, it missed measured formation enthalpies by 0.08 eV per atom and volumes by 2% on average. Its competing phases and elements may have used any of our builds. Put on one zero, their energies agreed within 0.13 meV per atom in nine of ten, but about one magnetic run in fifty ended in another state."}, "notes": ["A learned potential took the relaxation's first steps, and DFT finished it. No distortion of lower symmetry was looked for, except any that an order of spins or orbitals brings, so the crystal may be unstable against one.", "The values with spin–orbit coupling rest on a further run, with no atom moved and the spins started along c. All the others leave it out.", "The hull is built from a list of measured and predicted phases of these elements, in the same method. Most of those were relaxed by a learned potential and then loosely by DFT, which in a few left the potential's cell as it was.", "In our tests the cohesive energies of 22 transition metals missed by 0.4 eV per atom on average, and a compound carries its elements' errors in proportion.", "The states at the Fermi level are averaged over about 0.1 eV.", "The formation energy is relative to bcc Nb, bcc V and fcc Pt.", "Our list of phases has no other structure of this formula, so none was compared.", "r²SCAN can give a metal moments that are too large, or that the real one lacks, and can choose the wrong order."], "values": {"formation_energy_eV_per_atom": -0.24, "energy_above_hull_meV_per_atom": 20, "cohesive_energy_eV_per_atom": 6.36, "band_gap_eV": 0.0, "states_at_fermi_level_per_eV_per_atom": 0.98, "unenhanced_sommerfeld_coefficient_mJ_per_K2_per_mol_of_atoms": 2.31, "density_g_per_cm3": 9.63, "volume_Å3_per_atom": 17.31, "magnetic_order": "ferromagnetic", "kind_of_order_is_decided_in_this_method": true, "net_moment_μB_per_formula_unit": 1.65, "formation_energy_with_spin_orbit_eV_per_atom": -0.246, "band_gap_with_spin_orbit_eV": 0.0, "states_at_fermi_level_with_spin_orbit_per_eV_per_atom": 0.97, "dimensions_of_bonding": 3, "is_polar": false, "nearest_neighbours_Å": {"Nb–Nb": 2.57, "Nb–V": 2.89, "Nb–Pt": 2.9}, "neighbours": {"Nb": "10 Nb (1 at 2.57, 1 at 2.60 and 8 at 3.17 Å), 2 V at 2.89 Å and 2 Pt at 2.90 Å", "V": "12 Nb at 2.89 Å [icosahedron]", "Pt": "12 Nb at 2.90 Å [icosahedron]"}, "lowest_mixture_of_other_formulas": [{"formula": "Nb7Pt", "space_group": "F4_132", "share_of_atoms": 0.438, "formation_energy_eV_per_atom": -0.252, "structure_is_from": "our own calculations"}, {"formula": "Nb13Pt3", "space_group": "Fm-3", "share_of_atoms": 0.375, "formation_energy_eV_per_atom": -0.37, "structure_is_from": "our own calculations"}, {"formula": "NbV2", "space_group": "P6_3/mmc", "share_of_atoms": 0.188, "formation_energy_eV_per_atom": -0.063, "structure_is_by_analogy": true}], "energy_above_that_mixture_meV_per_atom": 20}, "structure": {"cell": {"a": 5.174}, "sites": [["Nb", "6f", 0.2485, 0, 0.5], ["V", "1a", 0, 0, 0], ["Pt", "1b", 0.5, 0.5, 0.5]], "relaxed_in": "r²SCAN", "before_relaxation": {"source": "a calculated one from the Alexandria database", "space_group": "Pm-3", "cell": {"a": 5.198}, "sites": [["Nb", "6f", 0.248, 0, 0.5], ["V", "1a", 0, 0, 0], ["Pt", "1b", 0.5, 0.5, 0.5]]}}, "run_times": {"relaxation_and_ground_state": ["The learned potential PET-OMat, first guess at the structure, which DFT may not use (8 atoms): 9 s on 4 vCPUs (AMD EPYC).", "r²SCAN single point, 7 runs: from 7 s (8 atoms, 432 k-points, light settings) to 27 s (8 atoms, 864 k-points, spin-polarised) on 4 vCPUs (AMD EPYC), summing to 1.9 min.", "r²SCAN single point, 4 runs (spin-polarised): from 15 s (16 atoms, 216 k-points, light settings) to 48 s (32 atoms, 128 k-points, light settings) on 16 vCPUs (AMD EPYC), summing to 2.1 min.", "r²SCAN relaxation, 2 runs (spin-polarised, 4 steps): 7 s (8 atoms, 250 k-points) and 26 s (16 atoms, 144 k-points) on 16 vCPUs (AMD EPYC).", "r²SCAN single point with band energies (8 atoms, 864 k-points, bands at 100 k-points, spin-polarised): 13 s on 16 vCPUs (AMD EPYC).", "r²SCAN single point with density of states (8 atoms, 128 k-points, 1,024-point k-mesh for the density of states, spin-polarised): 20 s on 4 vCPUs (AMD EPYC).", "r²SCAN+SOC single point with density of states (8 atoms, 128 k-points, 1,024-point k-mesh for the density of states): 39 s on 16 vCPUs (AMD EPYC).", "Together these used 66 vCPU-minutes."]}}